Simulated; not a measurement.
{"formula": "EuMg2H6", "space_group": "P4/mmm", "property": "optical response and colour of a metal", "method": {"name": "r²SCAN", "program": "dft", "known_error": "In our tests on 21 metals, its reflectance near 633 nm missed the measured one by 4 percentage points in the median, but by 19 to 28 in copper, TiN and AuAl₂, and in an earlier test by 38 in VN."}, "notes": ["The spectrum is that of independent particles, without local fields or spin–orbit coupling. The free electrons' damping isn't calculated, but taken as 0.1 eV. The transitions between bands are smeared by 0.1 eV, and their lifetimes, which would smooth peaks and dips, are left out.", "A reflectance is a flat surface's at normal incidence, and the colour is that of its mirror reflection in daylight. They and ε are means over polarisations. The film is free-standing and has that mean ε, and the sunlight is AM1.5G. The sphere is far smaller than the wavelength, and a value for a range is a mean over photon energy. The dip is the lowest clear local minimum from 390 to 750 nm, and its place is only rough.", "These are the figures of the magnetic order that is given, and can change much with that order. The plasma energy and colour can be far off if the moments are false. r²SCAN misplaces the f levels of Eu, so the transitions from or to them are unreliable.", "The remaining notes are on the crystal's structure and ground state.", "r²SCAN can make the volume of a compound of divalent Eu 5% too small.", "r²SCAN can choose the wrong magnetic order in a metal."], "caution": "Some of these results are doubtful; see the notes after them.", "structure": {"cell": {"a": 3.725, "c": 7.962}, "sites": [["Eu", "1a", 0, 0, 0], ["Mg", "2h", 0.5, 0.5, 0.2738], ["H", "1c", 0.5, 0.5, 0], ["H", "1d", 0.5, 0.5, 0.5], ["H", "4i", 0, 0.5, 0.208]], "relaxed_in": "r²SCAN", "starting_structure": "a calculated one from the Materials Project"}, "values": {"unscreened_plasma_energy_of_free_electrons_eV": null, "polarisation_of_plasmon_and_onset": "none, as they are those of the mean ε", "lowest_plasmon_eV": null, "interband_onset_eV": null, "reflectance_percent": {"450 nm": 11, "550 nm": 14, "633 nm": 14, "650 nm": 13}, "permittivity_at_633_nm": {"ε1": 4.4, "ε2": 1.2}, "dip_in_reflectance": {"wavelength_nm": 390, "reflectance_percent": 10}, "interband_ε2": {"0.5 eV": 2.6, "0.75 eV": 1.8, "1 eV": 1.3, "1.25 eV": 1.1, "1.5 eV": 1.1, "2 eV": 1.3, "3 eV": 1.2, "5 eV": 1.3}, "colour_CIELAB": {"L*": 44, "a*": 0, "b*": 6, "C*": 6}, "sunlight_absorbed_by_an_opaque_piece_percent": 87, "daylight_through_a_10_nm_film_percent": 82, "width_of_hyperbolic_range_eV": 0.0, "absorption_of_a_small_sphere_in_water_um2_per_um3": {"400 to 700 nm": 6.1, "700 to 1350 nm": 2.7}, "mean_interband_ε2_from_800_to_2500_nm": 1.5}, "ground_state": {"method": "r²SCAN", "program": "dft", "energy_above_hull_meV_per_atom": 0, "magnetic_order": "ferromagnetic", "kind_of_order_is_decided_in_this_method": false}, "notes_on_the_results": {"notes": ["In this method it is a semimetal, whose few free carriers depend on how the Fermi level is smeared. Their plasma energy comes out about 0.2 eV (0.2 across c and 0.1 along c), which is too rough to count as a value, and the plasmon gets none either.", "Up to 8 eV, the mean ε₂ of the transitions between bands has local peaks of 1.9 at 2.3 eV and 7.6 at 5.9 eV. It is already over 1 at 0.3 eV, the lowest energy that is looked at, so no onset is given. But it falls under 1 higher up. Counting only energies below 5 eV, it stays there longest from 3.11 eV, and that stretch ends at 4.78 eV.", "At 633 nm, depending on the polarisation, it reflects 14% across c and 12% along c, a contrast of 3 points by the unrounded values.", "Between 0.5 and 5 eV, a small sphere of it in water absorbs with its most prominent peak at 2.40 eV, where its cross-section for each volume is 8.4 μm² per μm³ and ε is 3.3 + 2.1i for the polarisation that absorbs most. The sphere's plasmon needs ε₁ near −3.5 and a small ε₂.", "From 7.55 eV to 7.71 eV, ε₁ is negative for one polarisation and positive for another, and that is the widest of several such stretches. But to count as hyperbolic it has to be larger in size than ε₂ in both, and no such range is 0.05 eV wide. Within that stretch it comes nearest at 7.63 eV, where ε is −0.11 + 4.1i across c and 0.12 + 4.3i along c.", "The remaining notes are on the crystal's structure and ground state.", "The magnetic order is undecided, since the lowest states are too close to rank with confidence.", "The gap depends on the order: in r²SCAN and on the same k-points, another state, with opposed spins and no net moment, has a gap of 0.21 eV.", "r²SCAN puts europium's filled 4f states too high, which often closes a gap, and then makes its magnetic order unreliable. In that functional the crystal's electrons nearly fill whole bands, so the real one may well be a semiconductor."]}, "run_times": {"this_property": ["r²SCAN single point with independent-particle optics (9 atoms, 784 k-points, 48 empty bands, spin-polarised): 23 min on 4 vCPUs (AMD EPYC)."]}}